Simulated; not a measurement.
{"material": "amorphous Ti₀.₇Nb₀.₃O₂.₁₅ on GaN", "family": "amorphous insulators on GaN and silicon carbide", "design": {"channel": "GaN", "host": "Ti", "guest": "Nb", "share": 0.3, "nitrogen": 0}, "what": "one cell of amorphous Ti₀.₇Nb₀.₃O₂.₁₅", "formula": "Nb10Ti23O71", "method": "Quenched from the melt with the learned potential PET-MAD, which also gave the vibrations, and relaxed with its cell in r²SCAN (our DFT code). The gap with vibrations is from one snapshot, so its difference from the gap at rest is noisy. A gap is at Γ. It passes over one filled level for every 20 anions, and up to as many empty ones that are spread over fewer than ten atoms. The optical permittivity is from r²SCAN in VASP.", "check_against_measurements": {"summary": "Barriers for holes were compared with 18 photoemission values from three groups, mostly of simple oxides on GaN. A change of insulator within one group's values was 0.63 eV off, against 1.03 eV for predicting no change, but among the metal oxides alone it was hardly better than predicting no change. Barriers for electrons failed the same check (1.6 eV off, no better than no change), and oxynitrides, the interface's own dipole and the other properties are unchecked.", "properties": {"barrier for holes": {"bar": "missed, with an error in a change of 0.63 eV, where 0.5 was allowed and predicting no change gives 1.03", "least_change_taken_as_resolved": "0.65 eV"}}, "failed": {"barrier for electrons": "an error in a change of 1.63 eV, against a bar of 0.50 and 1.60 for predicting no change"}}, "known_limit": "Against 12 measured cases on GaN and SiC, ten of this method's conduction edges were within about 0.8 eV, as often high as low. MgO's was about 3 eV too low, and that of an oxide of Al and Ti 1.5 eV too high. So a change in the barrier for electrons between insulators was no better than predicting none.", "caveats": ["By our own rule, a cell is partly crystallised if its cations' strongest Bragg peak is over half a perfect crystal's. Glassy ones have 0.15 to 0.4 of it, and some lie between.", "The hybrid's gaps of these glasses can miss those of real films by about 2 eV either way. Silica's is 9.9 eV against a measured 8.9 (Afanas'ev and Stesmans, 2000), and MgO's barriers on GaN are 2.3 eV for holes and 0.1 for electrons, against a measured 1.2 and 2.8 (Supardan and colleagues, 2019)."], "quench_ps": 14.4, "partly_crystallised": false, "density_g_cm3": 3.343, "optical_permittivity_zz": 4.261, "gap_ev": {"r2scan": 3.405, "hse06": 4.527, "dielectric_dependent_pbe0": 5.148, "dielectric_dependent_pbe0_with_vibrations": 4.83}, "cations": {"Nb": {"anions_around": 5.3, "median_bond_angstrom": 1.935}, "Ti": {"anions_around": 5.043, "median_bond_angstrom": 1.884}}, "largest_force_left_ev_angstrom": 0.058, "structure_from_learned_potential": {"lattice_angstrom": [[11.691, 0.0, 0.0], [0.0, 11.691, 0.0], [0.0, 0.0, 11.691]], "sites_fractional": [["Nb", 0.6246, 0.4107, 0.3064], ["O", 0.3185, 0.697, 0.3153], ["O", 0.3062, 0.9779, 0.2032], ["Nb", 0.0287, 0.0169, 0.4067], ["O", 0.927, 0.9364, 0.3205], ["O", 0.4698, 0.7793, 0.1694], ["O", 0.8608, 0.0087, 0.9421], ["O", 0.5396, 0.9192, 0.5351], ["O", 0.3501, 0.5401, 0.5063], ["O", 0.134, 0.2835, 0.2148], ["O", 0.2443, 0.8249, 0.0325], ["O", 0.1081, 0.9067, 0.4881], ["O", 0.9279, 0.8113, 0.7589], ["O", 0.1238, 0.8163, 0.2674], ["Ti", 0.4637, 0.9784, 0.1439], ["Nb", 0.6304, 0.2191, 0.7409], ["O", 0.3309, 0.205, 0.3222], ["O", 0.3564, 0.5087, 0.0756], ["Nb", 0.2144, 0.0276, 0.7733], ["Ti", 0.9785, 0.5395, 0.0422], ["O", 0.2698, 0.4627, 0.2831], ["Nb", 0.4742, 0.6302, 0.0801], ["Ti", 0.1951, 0.7948, 0.4079], ["O", 0.9488, 0.5098, 0.4185], ["O", 0.4135, 0.13, 0.1077], ["O", 0.3371, 0.8663, 0.4465], ["O", 0.7421, 0.23, 0.0191], ["Ti", 0.9866, 0.6693, 0.7731], ["O", 0.3276, 0.5142, 0.7263], ["O", 0.8648, 0.0538, 0.141], ["O", 0.9221, 0.313, 0.5788], ["O", 0.1225, 0.4875, 0.0562], ["Ti", 0.8819, 0.5713, 0.2874], ["Ti", 0.8123, 0.2091, 0.4486], ["O", 0.2358, 0.8722, 0.8074], ["Ti", 0.6169, 0.0602, 0.5351], ["O", 0.8836, 0.0556, 0.7051], ["O", 0.9484, 0.1173, 0.5058], ["Ti", 0.9822, 0.0508, 0.0446], ["Nb", 0.4551, 0.8115, 0.3394], ["O", 0.7422, 0.2915, 0.8162], ["Nb", 0.2487, 0.6157, 0.6247], ["Ti", 0.9141, 0.8112, 0.2161], ["Ti", 0.3824, 0.2278, 0.9543], ["O", 0.8734, 0.7186, 0.3356], ["O", 0.9685, 0.2232, 0.0482], ["Ti", 0.351, 0.8299, 0.9121], ["O", 0.522, 0.9531, 0.2879], ["O", 0.9419, 0.6515, 0.152], ["Ti", 0.9802, 0.2898, 0.1971], ["Ti", 0.5552, 0.9802, 0.8541], ["Ti", 0.6024, 0.212, 0.0637], ["Ti", 0.4074, 0.8875, 0.6167], ["O", 0.3173, 0.0094, 0.6428], ["O", 0.1594, 0.6739, 0.4894], ["O", 0.5067, 0.5337, 0.2445], ["O", 0.7171, 0.3369, 0.4138], ["O", 0.9159, 0.5618, 0.6776], ["O", 0.6073, 0.0501, 0.707], ["O", 0.1293, 0.4677, 0.5949], ["O", 0.0638, 0.009, 0.8656], ["O", 0.4523, 0.9321, 0.9847], ["O", 0.7276, 0.082, 0.4242], ["O", 0.6734, 0.9207, 0.922], ["O", 0.3197, 0.2977, 0.5713], ["O", 0.5461, 0.1428, 0.889], ["O", 0.1433, 0.065, 0.0908], ["Ti", 0.7492, 0.9716, 0.0627], ["O", 0.0129, 0.8934, 0.093], ["O", 0.6076, 0.5926, 0.0347], ["O", 0.5198, 0.3289, 0.7057], ["O", 0.5274, 0.6962, 0.4042], ["O", 0.7803, 0.843, 0.1418], ["O", 0.7069, 0.2003, 0.5988], ["O", 0.4119, 0.6939, 0.9387], ["O", 0.9412, 0.4388, 0.1897], ["O", 0.6138, 0.2975, 0.2015], ["O", 0.735, 0.5251, 0.2765], ["O", 0.8858, 0.4353, 0.9653], ["O", 0.3423, 0.7418, 0.6334], ["O", 0.2757, 0.2756, 0.0678], ["O", 0.6158, 0.0495, 0.1066], ["Nb", 0.381, 0.551, 0.3533], ["Ti", 0.9287, 0.957, 0.8102], ["O", 0.119, 0.1303, 0.6782], ["O", 0.4619, 0.8779, 0.7728], ["O", 0.306, 0.091, 0.8798], ["O", 0.5003, 0.3151, 0.9981], ["Ti", 0.3665, 0.3683, 0.7041], ["O", 0.4832, 0.39, 0.4021], ["Ti", 0.169, 0.901, 0.1373], ["Ti", 0.4039, 0.2605, 0.4489], ["Ti", 0.9745, 0.1806, 0.6718], ["Nb", 0.2529, 0.1503, 0.1923], ["O", 0.9852, 0.637, 0.9213], ["O", 0.5027, 0.1524, 0.4928], ["O", 0.1347, 0.0826, 0.3125], ["O", 0.9622, 0.2531, 0.809], ["Nb", 0.979, 0.464, 0.5669], ["O", 0.9003, 0.2305, 0.3172], ["O", 0.3205, 0.3034, 0.8335], ["Ti", 0.2421, 0.4244, 0.1286], ["Ti", 0.867, 0.2915, 0.9284], ["O", 0.1325, 0.6647, 0.7284]]}, "structure_after_r2scan": {"lattice_angstrom": [[11.705, -0.192, 0.009], [-0.192, 11.535, 0.004], [0.009, 0.004, 11.649]], "sites_fractional": [["Nb", 0.6229, 0.4098, 0.3006], ["O", 0.3153, 0.7079, 0.3225], ["O", 0.3024, 0.9758, 0.2128], ["Nb", 0.0262, 0.0168, 0.4137], ["O", 0.9243, 0.941, 0.3207], ["O", 0.4683, 0.7932, 0.1772], ["O", 0.8665, 0.9594, 0.9451], ["O", 0.5282, 0.9102, 0.5199], ["O", 0.3428, 0.5345, 0.5045], ["O", 0.1299, 0.2837, 0.215], ["O", 0.2369, 0.8233, 0.0357], ["O", 0.0986, 0.9029, 0.4947], ["O", 0.9554, 0.8203, 0.735], ["O", 0.1157, 0.8106, 0.2752], ["Ti", 0.4609, 0.9775, 0.1462], ["Nb", 0.6374, 0.2108, 0.7391], ["O", 0.3305, 0.2165, 0.3236], ["O", 0.3665, 0.5071, 0.0678], ["Nb", 0.2154, 0.03, 0.7727], ["Ti", 0.9843, 0.5488, 0.0393], ["O", 0.2747, 0.477, 0.2766], ["Nb", 0.4793, 0.6393, 0.0876], ["Ti", 0.1861, 0.791, 0.4163], ["O", 0.9552, 0.5034, 0.4135], ["O", 0.4035, 0.1275, 0.1058], ["O", 0.3258, 0.8757, 0.4541], ["O", 0.75, 0.2406, 0.0168], ["Ti", 0.9932, 0.6731, 0.7707], ["O", 0.3425, 0.5149, 0.727], ["O", 0.8577, 0.0539, 0.127], ["O", 0.9167, 0.3119, 0.5723], ["O", 0.1298, 0.5084, 0.0532], ["Ti", 0.8855, 0.5667, 0.2851], ["Ti", 0.8104, 0.2082, 0.4437], ["O", 0.223, 0.8753, 0.8071], ["Ti", 0.6134, 0.0586, 0.5243], ["O", 0.8704, 0.0686, 0.726], ["O", 0.9381, 0.1112, 0.5098], ["Ti", 0.9865, 0.0412, 0.0382], ["Nb", 0.4498, 0.8264, 0.3547], ["O", 0.7579, 0.2828, 0.8059], ["Nb", 0.2482, 0.6048, 0.6307], ["Ti", 0.9109, 0.81, 0.2222], ["Ti", 0.373, 0.2297, 0.9625], ["O", 0.8754, 0.7132, 0.3415], ["O", 0.9748, 0.2192, 0.0375], ["Ti", 0.3436, 0.8287, 0.914], ["O", 0.5163, 0.968, 0.294], ["O", 0.9433, 0.6546, 0.1535], ["Ti", 0.9788, 0.2868, 0.1898], ["Ti", 0.555, 0.9731, 0.8532], ["Ti", 0.6103, 0.2087, 0.0541], ["Ti", 0.4027, 0.8895, 0.6186], ["O", 0.3213, 0.0182, 0.6469], ["O", 0.151, 0.6674, 0.4989], ["O", 0.5087, 0.5404, 0.2403], ["O", 0.7162, 0.3334, 0.4039], ["O", 0.9222, 0.564, 0.6731], ["O", 0.598, 0.0416, 0.6966], ["O", 0.132, 0.4579, 0.5995], ["O", 0.0617, 0.0231, 0.8784], ["O", 0.4479, 0.9326, 0.9834], ["O", 0.7228, 0.0778, 0.4136], ["O", 0.6666, 0.9071, 0.9197], ["O", 0.3254, 0.294, 0.5791], ["O", 0.5732, 0.1348, 0.8861], ["O", 0.1417, 0.0623, 0.0974], ["Ti", 0.7471, 0.9581, 0.0629], ["O", 0.0114, 0.8905, 0.1021], ["O", 0.6117, 0.6166, 0.0348], ["O", 0.529, 0.3222, 0.7107], ["O", 0.5152, 0.696, 0.4059], ["O", 0.7735, 0.8348, 0.1512], ["O", 0.7071, 0.1918, 0.5899], ["O", 0.4072, 0.6975, 0.9468], ["O", 0.9441, 0.4378, 0.1822], ["O", 0.6039, 0.2969, 0.1945], ["O", 0.7371, 0.5236, 0.2667], ["O", 0.8965, 0.4404, 0.9567], ["O", 0.3356, 0.7412, 0.6309], ["O", 0.2731, 0.2816, 0.0737], ["O", 0.6143, 0.0466, 0.1026], ["Nb", 0.388, 0.564, 0.3579], ["Ti", 0.9361, 0.9567, 0.8077], ["O", 0.1066, 0.1109, 0.6733], ["O", 0.4513, 0.872, 0.7739], ["O", 0.3106, 0.09, 0.8827], ["O", 0.5039, 0.3068, 0.9872], ["Ti", 0.3772, 0.3654, 0.7113], ["O", 0.4872, 0.3994, 0.4048], ["Ti", 0.1687, 0.8971, 0.1464], ["Ti", 0.4063, 0.2662, 0.4524], ["Ti", 0.971, 0.1818, 0.672], ["Nb", 0.2493, 0.1529, 0.1994], ["O", 0.9766, 0.6542, 0.9212], ["O", 0.5013, 0.1529, 0.4851], ["O", 0.1379, 0.0853, 0.3226], ["O", 0.9803, 0.2713, 0.7994], ["Nb", 0.9825, 0.463, 0.5646], ["O", 0.9032, 0.2254, 0.314], ["O", 0.3147, 0.3044, 0.8357], ["Ti", 0.2452, 0.4363, 0.1264], ["Ti", 0.8804, 0.2947, 0.9208], ["O", 0.1415, 0.6491, 0.745]]}, "run_times": ["r²SCAN and HSE06 on the channel's crystal in our DFT code (4 atoms): 11 s on 16 vCPUs (Intel Xeon).", "melt, quench and vibrations of the glass with PET-MAD, 6 runs (104 atoms): 1,478 to 1,916 s each on 4 vCPUs (AMD EPYC).", "r²SCAN relaxation of the glass in our DFT code, 6 runs (104 atoms): 357 to 1,342 s each on 16 vCPUs (AMD EPYC, Intel Xeon).", "levels of the glass in our DFT code, once with HSE06 and twice with dielectric-dependent PBE0, 6 runs (104 atoms): 288 to 648 s each on 16 vCPUs (AMD EPYC).", "melt and quench of the insulator on the channel with PET-MAD, 10 runs (284 atoms): 858 to 3,397 s each on 16 vCPUs (AMD EPYC, Intel Xeon).", "r²SCAN relaxation of the stack in our DFT code, 10 runs (374 atoms): 404 to 1,042 s each on 16 vCPUs (AMD EPYC, Intel Xeon)."]}